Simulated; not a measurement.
{"formula": "C20H14CuO10", "space_group": "P-1", "property": "Bader charges", "method": {"name": "r²SCAN+rVV10, with Bader's analysis of the density", "program": "our DFT code", "known_error": "In our tests on over 100 crystals, our DFT code's and VASP's mean charges of an element differed by 0.01 e in the median, and by about 0.3 e at most, in perchlorates, where our DFT code's match a calculation with all the electrons."}, "notes": ["Sites are numbered by element in the order of the structure's list, and are given only where an element's atoms differ by 0.05 e or more.", "A Bader charge is not an oxidation state: in a salt it's usually smaller, and in an alloy it also counts how the atoms share the space.", "Our own script averages the atoms' charges, and gives any maximum of the density on a bond between two like atoms of a non-metal or metalloid to those atoms.", "The remaining notes are on the crystal's structure and ground state.", "r²SCAN binds monovalent Cu in oxides too weakly against divalent Cu and the metal, by about 0.1 eV for each Cu atom in our test against measurement. So it makes Cu₂O unstable against CuO and Cu, though the real one is stable.", "Without a U, the gap in r²SCAN+rVV10 of a compound with moments on an open d shell can be several times too narrow.", "r²SCAN+rVV10 can choose the wrong magnetic order, or give one to a crystal that really has none."], "caution": "The crystal's structure or ground state is in some doubt; see the notes after the results.", "structure": {"cell": {"a": 6.509, "b": 6.666, "c": 10.392, "alpha": 84.26, "beta": 89.56, "gamma": 65.91}, "sites": [["Cu", "1a", 0, 0, 0], ["H", "2i", 0.1383, 0.2935, 0.9361], ["H", "2i", 0.0861, 0.3099, 0.4616], ["H", "2i", 0.125, 0.5983, 0.0711], ["H", "2i", 0.1548, 0.3089, 0.698], ["H", "2i", 0.1556, 0.8085, 0.3716], ["H", "2i", 0.229, 0.2924, 0.2377], ["H", "2i", 0.4648, 0.7549, 0.2203], ["C", "2i", 0.2151, 0.7989, 0.7518], ["C", "2i", 0.2492, 0.2878, 0.4998], ["C", "2i", 0.2883, 0.2862, 0.6303], ["C", "2i", 0.3224, 0.7793, 0.407], ["C", "2i", 0.3647, 0.7745, 0.5382], ["C", "2i", 0.3923, 0.2682, 0.2772], ["C", "2i", 0.4224, 0.2597, 0.4128], ["C", "2i", 0.4353, 0.7577, 0.8042], ["C", "2i", 0.479, 0.7489, 0.9463], ["C", "2i", 0.5029, 0.2516, 0.6767], ["O", "2i", 0.0065, 0.2723, 0.9044], ["O", "2i", 0.0449, 0.8273, 0.8113], ["O", "2i", 0.1918, 0.8055, 0.6195], ["O", "2i", 0.3252, 0.8611, 0.0179], ["O", "2i", 0.3239, 0.3684, 0.0103]], "relaxed_in": "r²SCAN+rVV10", "starting_structure": "a measured one from the Crystallography Open Database"}, "values": {"mean_charges_e": {"Cu": 1.32, "H": 0.26, "C": 0.36, "O": -1.22}, "charges_of_unlike_sites_e": {"H1": 0.65, "H2": 0.09, "H3": 0.64, "H4": 0.08, "H5": 0.09, "H6": 0.14, "H7": 0.13, "C1": 1.51, "C2": -0.04, "C3": -0.04, "C4": 0.02, "C5": 0.46, "C6": -0.02, "C7": 0.04, "C8": 0.0, "C9": 1.75, "C10": -0.04, "O1": -1.22, "O2": -1.23, "O3": -1.17, "O4": -1.23, "O5": -1.27}, "mean_basin_volumes_Å3": {"Cu": 9.2, "H": 4.7, "C": 9.0, "O": 15.5}}, "ground_state": {"method": "r²SCAN+rVV10", "program": "our DFT code", "energy_above_hull_meV_per_atom": 193, "magnetic_order": "ferromagnetic", "kind_of_order_is_decided_in_this_method": false}, "notes_on_the_results": {"notes": ["The remaining notes are on the crystal's structure and ground state.", "The magnetic order is undecided, since the lowest states are too close to rank with confidence.", "The gap depends on the order: in r²SCAN+rVV10 and on the same k-points, another state, with opposed spins and no net moment, has a gap that is 0.06 eV wider."]}, "run_times": {"this_property": ["Our DFT code, r²SCAN+rVV10 single point with Bader charges (45 atoms, 108 k-points, spin-polarised): 68 s on 16 vCPUs (AMD EPYC)."]}}